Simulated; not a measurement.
{"material": "amorphous Sc₀.₈Si₀.₂O₁.₆ on monolayer WS₂", "family": "amorphous insulators on monolayer channels", "design": {"channel": "WS2", "host": "Sc", "guest": "Si", "share": 0.2, "nitrogen": 0}, "what": "one cell of amorphous Sc₀.₈Si₀.₂O₁.₆", "formula": "Sc32O64Si8", "method": "Quenched from the melt with the learned potential PET-MAD, which also gave the vibrations, and relaxed with its cell in r²SCAN (our DFT code). The gap with vibrations is from one snapshot, so its difference from the gap at rest is noisy. A gap is at Γ. It passes over one filled level for every 20 anions, and up to as many empty ones that are spread over fewer than ten atoms. Our DFT code is version 0.2.0, and VASP is version 6.6.1, in our patched build r10. PET-MAD gives forces in two ways, as the gradient of its energy and by a quicker direct prediction, which needn't agree with it. This cell was quenched with the gradient, and the glasses in the method's own check against measurements with the direct forces. The optical permittivity is from r²SCAN in VASP.", "check_against_measurements": {"summary": "This method failed its check, against 20 barriers for holes by photoemission on MoS₂ and WS₂ of one or more layers. A change of insulator was 1.31 eV off (root mean square), where 0.5 was allowed and predicting no change gives 1.28. The values were 1.0 eV off, and the worst, one each of TiO₂ and ZnO, 2.5 eV. Three changes of channel on silica were 0.95 eV off, against 0.57. Six conduction edges by internal photoemission were from 0.4 eV too low to 1.4 eV too high. These figures are from before hydrogen was tethered to the anions in the melt. The channel's gap, which the barrier for electrons subtracts, is unchecked, as are the density, the permittivity and the bonds.", "properties": {}}, "caveats": ["By our own rule, a cell is partly crystallised if its cations' strongest Bragg peak is over half a perfect crystal's. Glassy ones have 0.15 to 0.4 of it, and some lie between.", "The hybrid's gaps of these glasses can miss those of real films by about 2 eV either way. Silica's is 9.9 eV against a measured 8.9 (Afanas'ev and Stesmans, 2000)."], "quench_ps": 14.7, "partly_crystallised": false, "density_g_cm3": 3.535, "optical_permittivity_zz": 3.837, "gap_ev": {"r2scan": 4.508, "hse06": 5.791, "dielectric_dependent_pbe0": 6.674, "dielectric_dependent_pbe0_with_vibrations": 6.433}, "cations": {"Sc": {"anions_around": 6.031, "median_bond_angstrom": 2.102}, "Si": {"anions_around": 4.0, "median_bond_angstrom": 1.63}}, "largest_force_left_ev_angstrom": 0.034, "structure_from_learned_potential": {"lattice_angstrom": [[10.82, 0.0, 0.0], [0.0, 10.82, 0.0], [0.0, 0.0, 10.82]], "sites_fractional": [["O", 0.1574, 0.8608, 0.2178], ["O", 0.1646, 0.4841, 0.8798], ["O", 0.6442, 0.451, 0.4532], ["O", 0.2557, 0.1243, 0.3412], ["O", 0.0248, 0.6819, 0.7268], ["O", 0.4098, 0.9606, 0.2423], ["Si", 0.6472, 0.7907, 0.6218], ["Si", 0.0331, 0.8411, 0.1364], ["Sc", 0.8811, 0.7419, 0.8408], ["O", 0.2703, 0.9531, 0.9817], ["Sc", 0.008, 0.2469, 0.5733], ["O", 0.5137, 0.7874, 0.6884], ["O", 0.6569, 0.9672, 0.8917], ["Sc", 0.1524, 0.3995, 0.0663], ["Sc", 0.9919, 0.489, 0.7801], ["O", 0.302, 0.915, 0.4619], ["Sc", 0.6041, 0.6276, 0.058], ["Si", 0.4891, 0.1573, 0.7532], ["O", 0.5134, 0.5463, 0.9098], ["O", 0.8899, 0.606, 0.4528], ["Sc", 0.7276, 0.3089, 0.348], ["Sc", 0.8474, 0.0391, 0.2162], ["Sc", 0.9794, 0.4575, 0.3512], ["O", 0.6873, 0.9762, 0.1192], ["O", 0.1725, 0.9491, 0.7514], ["O", 0.7538, 0.7586, 0.9927], ["Sc", 0.2251, 0.4369, 0.5049], ["O", 0.9704, 0.9718, 0.0942], ["O", 0.4899, 0.5477, 0.1753], ["O", 0.6192, 0.297, 0.9841], ["Sc", 0.7495, 0.5407, 0.5861], ["O", 0.395, 0.504, 0.424], ["O", 0.6494, 0.1319, 0.414], ["O", 0.8349, 0.4291, 0.2276], ["Si", 0.1324, 0.195, 0.2901], ["O", 0.2918, 0.4169, 0.1891], ["Sc", 0.5894, 0.12, 0.0148], ["O", 0.7817, 0.9334, 0.3674], ["O", 0.9731, 0.345, 0.9951], ["Sc", 0.0189, 0.9561, 0.6386], ["O", 0.9238, 0.9229, 0.8079], ["O", 0.3104, 0.7371, 0.8258], ["O", 0.4206, 0.2434, 0.4755], ["Sc", 0.1339, 0.9531, 0.3848], ["Sc", 0.2702, 0.3612, 0.7794], ["Sc", 0.1725, 0.6631, 0.9223], ["Sc", 0.2864, 0.1449, 0.0211], ["O", 0.6357, 0.1677, 0.7384], ["O", 0.5405, 0.9192, 0.4322], ["O", 0.7375, 0.5013, 0.0081], ["Sc", 0.3458, 0.837, 0.1119], ["O", 0.0594, 0.471, 0.5953], ["Sc", 0.0477, 0.6589, 0.542], ["Sc", 0.5513, 0.5878, 0.3462], ["O", 0.0616, 0.7945, 0.9954], ["O", 0.8775, 0.3311, 0.4605], ["O", 0.025, 0.8403, 0.4901], ["O", 0.4475, 0.3008, 0.7359], ["O", 0.0177, 0.0957, 0.3049], ["O", 0.3103, 0.3165, 0.9635], ["O", 0.2676, 0.6697, 0.0853], ["O", 0.5549, 0.3163, 0.2593], ["Sc", 0.3468, 0.9187, 0.7974], ["Sc", 0.4412, 0.6228, 0.7549], ["O", 0.0526, 0.5164, 0.176], ["O", 0.4413, 0.1683, 0.1212], ["O", 0.1525, 0.2219, 0.1447], ["Si", 0.9829, 0.2338, 0.8935], ["O", 0.1519, 0.5798, 0.402], ["Sc", 0.6456, 0.4311, 0.8414], ["Si", 0.4122, 0.8777, 0.3674], ["O", 0.9013, 0.1036, 0.6378], ["Si", 0.661, 0.8756, 0.0102], ["O", 0.4429, 0.0999, 0.8879], ["O", 0.1102, 0.0766, 0.5322], ["O", 0.4135, 0.0571, 0.6681], ["O", 0.4088, 0.7357, 0.3165], ["Sc", 0.7955, 0.3284, 0.067], ["O", 0.3296, 0.498, 0.6617], ["O", 0.7551, 0.7214, 0.7009], ["Sc", 0.4681, 0.1642, 0.3134], ["O", 0.9551, 0.5987, 0.9361], ["Sc", 0.7789, 0.0571, 0.7662], ["O", 0.5827, 0.5142, 0.677], ["O", 0.8085, 0.4647, 0.7448], ["O", 0.1115, 0.3166, 0.3799], ["O", 0.6998, 0.6587, 0.2359], ["O", 0.2118, 0.2768, 0.6202], ["Sc", 0.4862, 0.4005, 0.5554], ["Sc", 0.4541, 0.3721, 0.108], ["Sc", 0.8061, 0.7433, 0.3532], ["Sc", 0.0782, 0.9658, 0.9135], ["O", 0.6983, 0.9366, 0.5966], ["Sc", 0.2827, 0.5832, 0.2575], ["O", 0.6577, 0.7089, 0.491], ["O", 0.525, 0.8091, 0.0349], ["O", 0.0103, 0.2983, 0.7616], ["O", 0.9332, 0.7548, 0.208], ["Si", 0.6707, 0.9902, 0.453], ["Sc", 0.8871, 0.5863, 0.1072], ["O", 0.7726, 0.1968, 0.1903], ["Sc", 0.291, 0.1255, 0.5414], ["O", 0.8487, 0.1688, 0.9084], ["O", 0.1049, 0.1487, 0.9179]]}, "structure_after_r2scan": {"lattice_angstrom": [[10.633, -0.108, 0.028], [-0.108, 11.137, -0.104], [0.028, -0.104, 10.662]], "sites_fractional": [["O", 0.1559, 0.8734, 0.2064], ["O", 0.1651, 0.4804, 0.8837], ["O", 0.6512, 0.4542, 0.4551], ["O", 0.2575, 0.1232, 0.3414], ["O", 0.0271, 0.6756, 0.7287], ["O", 0.4093, 0.9521, 0.2422], ["Si", 0.6488, 0.7927, 0.6223], ["Si", 0.0285, 0.8445, 0.1277], ["Sc", 0.8866, 0.7418, 0.8456], ["O", 0.2725, 0.9591, 0.9716], ["Sc", 0.0044, 0.2394, 0.5728], ["O", 0.5117, 0.79, 0.6878], ["O", 0.6472, 0.9661, 0.8891], ["Sc", 0.1518, 0.3943, 0.0688], ["Sc", 0.9915, 0.4871, 0.7798], ["O", 0.297, 0.91, 0.4608], ["Sc", 0.6043, 0.6327, 0.0609], ["Si", 0.4935, 0.162, 0.7528], ["O", 0.5094, 0.5523, 0.9112], ["O", 0.8931, 0.6054, 0.4529], ["Sc", 0.7268, 0.3074, 0.3497], ["Sc", 0.8412, 0.0446, 0.2149], ["Sc", 0.9806, 0.4528, 0.3596], ["O", 0.6817, 0.9764, 0.1187], ["O", 0.1706, 0.9443, 0.7419], ["O", 0.7498, 0.7654, 0.9893], ["Sc", 0.2267, 0.4373, 0.5067], ["O", 0.9608, 0.9685, 0.091], ["O", 0.4929, 0.5457, 0.1803], ["O", 0.6162, 0.3027, 0.9839], ["Sc", 0.7506, 0.5505, 0.591], ["O", 0.4005, 0.5024, 0.4278], ["O", 0.656, 0.1239, 0.4104], ["O", 0.8306, 0.4239, 0.2339], ["Si", 0.1343, 0.1937, 0.2898], ["O", 0.2913, 0.4195, 0.1917], ["Sc", 0.5997, 0.125, 0.0183], ["O", 0.7856, 0.9312, 0.3639], ["O", 0.9708, 0.3395, 0.9965], ["Sc", 0.013, 0.9538, 0.6314], ["O", 0.921, 0.9195, 0.8024], ["O", 0.3059, 0.7383, 0.8263], ["O", 0.4253, 0.2424, 0.4793], ["Sc", 0.1343, 0.9552, 0.3796], ["Sc", 0.2763, 0.3625, 0.7839], ["Sc", 0.1675, 0.658, 0.9257], ["Sc", 0.2918, 0.1463, 0.015], ["O", 0.6412, 0.1639, 0.7294], ["O", 0.5405, 0.918, 0.4364], ["O", 0.7353, 0.5053, 0.0121], ["Sc", 0.3383, 0.8429, 0.1042], ["O", 0.0567, 0.4734, 0.5915], ["Sc", 0.0544, 0.6596, 0.5412], ["Sc", 0.5584, 0.59, 0.352], ["O", 0.0607, 0.801, 0.9837], ["O", 0.879, 0.3233, 0.4612], ["O", 0.019, 0.8357, 0.4815], ["O", 0.4581, 0.304, 0.7378], ["O", 0.015, 0.0986, 0.3035], ["O", 0.3136, 0.3167, 0.9663], ["O", 0.2628, 0.6747, 0.0901], ["O", 0.5519, 0.3133, 0.2678], ["Sc", 0.346, 0.9137, 0.788], ["Sc", 0.4396, 0.6267, 0.7557], ["O", 0.051, 0.5092, 0.181], ["O", 0.4432, 0.1658, 0.1245], ["O", 0.1567, 0.22, 0.1433], ["Si", 0.9771, 0.231, 0.8909], ["O", 0.1581, 0.5771, 0.4039], ["Sc", 0.6387, 0.4372, 0.8442], ["Si", 0.4121, 0.8728, 0.3684], ["O", 0.9001, 0.0988, 0.636], ["Si", 0.6542, 0.8772, 0.0073], ["O", 0.4502, 0.1126, 0.8908], ["O", 0.1086, 0.0743, 0.5298], ["O", 0.4097, 0.0636, 0.6701], ["O", 0.4137, 0.7321, 0.3254], ["Sc", 0.7907, 0.3339, 0.0682], ["O", 0.3306, 0.4948, 0.666], ["O", 0.7554, 0.7251, 0.7028], ["Sc", 0.4686, 0.1583, 0.3158], ["O", 0.9601, 0.5998, 0.9431], ["Sc", 0.7754, 0.0509, 0.7655], ["O", 0.581, 0.5218, 0.6775], ["O", 0.8051, 0.4736, 0.7489], ["O", 0.1154, 0.3135, 0.3806], ["O", 0.711, 0.6563, 0.2377], ["O", 0.2089, 0.2786, 0.6243], ["Sc", 0.4911, 0.4015, 0.5544], ["Sc", 0.4565, 0.3695, 0.1163], ["Sc", 0.8193, 0.7467, 0.3576], ["Sc", 0.0777, 0.9696, 0.9063], ["O", 0.704, 0.9336, 0.5967], ["Sc", 0.2893, 0.5844, 0.2567], ["O", 0.6605, 0.7116, 0.4901], ["O", 0.5196, 0.806, 0.034], ["O", 0.9953, 0.2997, 0.7597], ["O", 0.9398, 0.751, 0.2028], ["Si", 0.6742, 0.9871, 0.4522], ["Sc", 0.8881, 0.5818, 0.1168], ["O", 0.7604, 0.1956, 0.1786], ["Sc", 0.2887, 0.1317, 0.5456], ["O", 0.8433, 0.1613, 0.9108], ["O", 0.102, 0.1498, 0.9077]]}, "run_times": ["r²SCAN and HSE06 on the channel in our DFT code, 2 runs (3 to 12 atoms): 22 to 28 s each on 16 vCPUs (AMD EPYC, Intel Xeon).", "melt and quench of the film with PET-MAD, 16 runs (129 atoms): 1,829 to 2,538 s each on 4 vCPUs (AMD EPYC).", "relaxation of the sheet on the film with PET-MAD and D3, 16 runs (165 atoms): 393 to 1,036 s each on 4 vCPUs (AMD EPYC).", "r²SCAN+rVV10 relaxation of the stack in our DFT code, 16 runs (165 atoms): 64 to 180 s each on 16 vCPUs (AMD EPYC, Intel Xeon).", "melt, quench and vibrations of the glass with PET-MAD, on its energy's gradient, 6 runs (104 atoms): 3,682 to 3,884 s each on 4 vCPUs (AMD EPYC).", "r²SCAN relaxation of the glass in our DFT code, 6 runs (104 atoms): 75 to 709 s each on 16 vCPUs (AMD EPYC, Intel Xeon).", "levels of the glass in our DFT code, once with HSE06 and twice with dielectric-dependent PBE0, 6 runs (104 atoms): 273 to 577 s each on 16 vCPUs (AMD EPYC, Intel Xeon)."]}